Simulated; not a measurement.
{"material": "amorphous Mg₀.₅Ti₀.₅O₁.₂₉N₀.₁₄ on SiGe₃", "family": "amorphous insulators on silicon, germanium and other cubic channels", "design": {"channel": "SiGe3", "host": "Mg", "guest": "Ti", "share": 0.5, "nitrogen": 0.1}, "what": "one periodic stack of amorphous Mg₀.₅Ti₀.₅O₁.₂₉N₀.₁₄ and SiGe₃(001), with two interfaces", "formula": "Mg29Ti29Ge64N10O88Si24", "method": "A stack is periodic, with two abrupt interfaces on SiGe₃(001), and has no native oxide, interlayer, hydrogen or fixed charge. The insulator has just enough extra anions to take the electrons of the faces' cut bonds. The channel is an unstrained, ordered cell of eight atoms, and not a random alloy. The insulator was melted and quenched between the faces by the learned potential PET-MAD, with every mass set to 25 u, under restraints that keep the channel whole, its back bonds free of anions, the anions apart and the film unpolarised. Then r²SCAN relaxed it for up to about eight steps at one k-point, with the channel's inner planes held, and lined up the two sides by the potentials at their atoms. The insulator's edges are medians over 6 cells of the glass alone, which PET-MAD quenched and r²SCAN relaxed. They are from PBE0 with 1/ε∞ of exact exchange, in one snapshot of PET-MAD's zero-point and 300 K vibrations. The channel's edges are HSE06's at r²SCAN's lattice, with the valence edge raised as spin–orbit coupling raises r²SCAN's. The code is our DFT code, but for the channel's lattice and spin–orbit shift and the glass's ε∞, which are VASP's.", "check_against_measurements": {"summary": "This method failed its check, against internal photoemission from one group on 12 channels and photoemission from seven groups on silicon. Between channels, a change in the insulator's conduction edge over the channel's valence edge was 0.68 eV off (root mean square), where 0.5 was allowed and predicting no change gives 0.70. A change of insulator was 0.69 eV off for electrons, against 0.64, and 0.87 for holes, against 0.92. Without silica, both were about twice as far off as predicting no change. Against internal photoemission, the conduction edges of insulators other than silica lay 0.5 eV too low on silicon, on average, and 0.5 eV too high on germanium. Barriers for holes were 0.7 eV too high on average, and Al₂O₃'s and HfO₂'s on silicon 0.9 to 2.3 eV too high. Nine of the alloy channels weren't compared, SiGe among them. The channel's gap, which the barrier for electrons subtracts, is unchecked, as are the density, the permittivity and the bonds.", "properties": {}}, "caveats": ["The potential feels no long-range field, and it sets where the ions near the interface end up, and so the interface's dipole. Melting eight pairs again in r²SCAN moved their mean barriers by up to 0.7 eV, and the standard errors leave that out.", "A stack has a gap if r²SCAN gives it over 0.3 eV at its one k-point. The others are averaged in, and the mean is unsound if they are the majority.", "By our own rule, a cell is partly crystallised if its cations' strongest Bragg peak is over half a perfect crystal's. Glassy ones have 0.15 to 0.4 of it, and some lie between.", "The hybrid's gaps of these glasses can miss those of real films by about 2 eV either way. Silica's is 9.9 eV against a measured 8.9 (Afanas'ev and Stesmans, 2000)."], "this_stack": {"electron_barrier_ev": 1.418, "hole_barrier_ev": 2.514, "r2scan_gap_at_one_k_point_ev": 1.211}, "mean_of_all_stacks": {"electron_barrier_ev": 1.401, "hole_barrier_ev": 2.536, "percent_with_a_gap": 100.0}, "partly_crystallised": false, "strongest_bragg_peak_of_the_cations": 0.178, "mean_atom_of_the_channel_faces": {"bonds_to_insulator_anions": 2.0, "bonds_to_insulator_cations": 0.188, "bonds_along_the_face": 0.0, "share_with_under_four_bonds": 0.0}, "largest_force_left_ev_angstrom": 0.062, "quench_ps": 14.7, "structure_from_learned_potential": {"lattice_angstrom": [[11.229, 0.0, 0.0], [0.0, 11.229, 0.0], [0.0, 0.0, 31.387]], "sites_fractional": [["Ge", 0.0213, 0.0293, 0.4468], ["Ge", 0.2382, 0.2345, 0.4418], ["Ge", 0.0085, 0.5007, 0.437], ["Ge", 0.2682, 0.7725, 0.4543], ["Ge", 0.4887, 0.9842, 0.4445], ["Ge", 0.7892, 0.2863, 0.4522], ["Ge", 0.5146, 0.519, 0.4425], ["Ge", 0.7289, 0.7354, 0.4435], ["Ge", 0.3758, 0.1193, 0.3998], ["Ge", 0.3662, 0.6304, 0.4033], ["Ge", 0.8747, 0.1328, 0.4035], ["Ge", 0.8749, 0.6308, 0.3992], ["Si", 0.1314, 0.3719, 0.3966], ["Si", 0.131, 0.8801, 0.4056], ["Si", 0.6349, 0.3779, 0.4041], ["Si", 0.6266, 0.8784, 0.4], ["Si", 0.2483, 0.9969, 0.358], ["Si", 0.2516, 0.5017, 0.3575], ["Si", 0.7513, 0.0033, 0.3592], ["Si", 0.7512, 0.4998, 0.3578], ["Ge", 0.0001, 0.251, 0.3563], ["Ge", 0.0061, 0.7584, 0.3592], ["Ge", 0.5062, 0.2526, 0.3599], ["Ge", 0.4995, 0.7516, 0.3581], ["Ge", 0.1264, 0.1236, 0.313], ["Ge", 0.3736, 0.3764, 0.313], ["Ge", 0.1264, 0.6236, 0.313], ["Ge", 0.3736, 0.8764, 0.313], ["Ge", 0.6264, 0.1236, 0.313], ["Ge", 0.8736, 0.3764, 0.313], ["Ge", 0.6264, 0.6236, 0.313], ["Ge", 0.8736, 0.8764, 0.313], ["Ge", 0.0014, 0.9986, 0.2673], ["Ge", 0.2486, 0.2514, 0.2673], ["Ge", 0.0014, 0.4986, 0.2673], ["Ge", 0.2486, 0.7514, 0.2673], ["Ge", 0.5014, 0.9986, 0.2673], ["Ge", 0.7486, 0.2514, 0.2673], ["Ge", 0.5014, 0.4986, 0.2673], ["Ge", 0.7486, 0.7514, 0.2673], ["Ge", 0.3736, 0.1236, 0.2226], ["Ge", 0.3736, 0.6236, 0.2226], ["Ge", 0.8736, 0.1236, 0.2226], ["Ge", 0.8736, 0.6236, 0.2226], ["Si", 0.1264, 0.3764, 0.2226], ["Si", 0.1264, 0.8764, 0.2226], ["Si", 0.6264, 0.3764, 0.2226], ["Si", 0.6264, 0.8764, 0.2226], ["Si", 0.2486, 0.9986, 0.1789], ["Si", 0.2486, 0.4986, 0.1789], ["Si", 0.7486, 0.9986, 0.1789], ["Si", 0.7486, 0.4986, 0.1789], ["Ge", 0.0014, 0.2514, 0.1789], ["Ge", 0.0014, 0.7514, 0.1789], ["Ge", 0.5014, 0.2514, 0.1789], ["Ge", 0.5014, 0.7514, 0.1789], ["Ge", 0.1264, 0.1236, 0.1342], ["Ge", 0.3736, 0.3764, 0.1342], ["Ge", 0.1264, 0.6236, 0.1342], ["Ge", 0.3736, 0.8764, 0.1342], ["Ge", 0.6264, 0.1236, 0.1342], ["Ge", 0.8736, 0.3764, 0.1342], ["Ge", 0.6264, 0.6236, 0.1342], ["Ge", 0.8736, 0.8764, 0.1342], ["Ge", 0.0002, 0.0049, 0.0876], ["Ge", 0.2516, 0.2484, 0.0882], ["Ge", 0.0061, 0.4962, 0.085], ["Ge", 0.2488, 0.7526, 0.0851], ["Ge", 0.5006, 0.0003, 0.0861], ["Ge", 0.7455, 0.2573, 0.0863], ["Ge", 0.4921, 0.5105, 0.0882], ["Ge", 0.7536, 0.7475, 0.087], ["Ge", 0.3787, 0.1328, 0.04], ["Ge", 0.3663, 0.6214, 0.0355], ["Ge", 0.8727, 0.131, 0.0413], ["Ge", 0.888, 0.6299, 0.0392], ["Si", 0.134, 0.3673, 0.0412], ["Si", 0.1393, 0.8961, 0.043], ["Si", 0.6304, 0.4048, 0.0456], ["Si", 0.627, 0.8731, 0.0435], ["Si", 0.2407, 0.0313, 0.9943], ["Si", 0.2531, 0.4745, 0.9919], ["Si", 0.7665, 0.9805, 0.0031], ["Si", 0.744, 0.5283, 0.9964], ["Ge", 0.0266, 0.2243, 0.9942], ["Ge", 0.9945, 0.7949, 0.9985], ["Ge", 0.4871, 0.2995, 0.0024], ["Ge", 0.5277, 0.7315, 0.9931], ["O", 0.4018, 0.2208, 0.6471], ["O", 0.2546, 0.6672, 0.6807], ["O", 0.2742, 0.5129, 0.5466], ["O", 0.1668, 0.6795, 0.5883], ["Mg", 0.2331, 0.2502, 0.869], ["Ti", 0.9611, 0.3798, 0.8061], ["O", 0.7612, 0.5444, 0.5381], ["O", 0.7609, 0.8897, 0.6799], ["O", 0.3629, 0.4303, 0.7961], ["O", 0.8844, 0.7905, 0.8162], ["O", 0.4707, 0.0242, 0.7909], ["N", 0.3981, 0.7979, 0.7846], ["Mg", 0.0476, 0.6029, 0.7635], ["O", 0.2983, 0.9851, 0.9498], ["O", 0.858, 0.8772, 0.9874], ["O", 0.7736, 0.782, 0.4941], ["O", 0.0142, 0.1701, 0.5678], ["N", 0.3941, 0.8462, 0.7046], ["Ti", 0.8387, 0.8233, 0.7611], ["O", 0.5651, 0.058, 0.4859], ["O", 0.9149, 0.5302, 0.7995], ["Mg", 0.8817, 0.6359, 0.8483], ["O", 0.0359, 0.4475, 0.5508], ["O", 0.0528, 0.8113, 0.9458], ["Mg", 0.6768, 0.2496, 0.8382], ["O", 0.1453, 0.4748, 0.8015], ["Mg", 0.0829, 0.8814, 0.7391], ["O", 0.4787, 0.4756, 0.4937], ["N", 0.4343, 0.5331, 0.8851], ["O", 0.7134, 0.0739, 0.8081], ["Mg", 0.057, 0.4443, 0.9127], ["Ti", 0.2942, 0.8575, 0.6569], ["O", 0.0684, 0.943, 0.5873], ["O", 0.5508, 0.7226, 0.8497], ["Ti", 0.4562, 0.3647, 0.9098], ["O", 0.4076, 0.5158, 0.6509], ["Ti", 0.0382, 0.7749, 0.5919], ["Ti", 0.7131, 0.3033, 0.6873], ["N", 0.1191, 0.1983, 0.6503], ["O", 0.0398, 0.3088, 0.7587], ["N", 0.1169, 0.1006, 0.9784], ["O", 0.6226, 0.6776, 0.6652], ["Ti", 0.5537, 0.7757, 0.5972], ["O", 0.9564, 0.0823, 0.8267], ["Mg", 0.8769, 0.4153, 0.5269], ["O", 0.4944, 0.3809, 0.5639], ["Ti", 0.1274, 0.7248, 0.9003], ["Mg", 0.6861, 0.7441, 0.9164], ["O", 0.2844, 0.0876, 0.7223], ["O", 0.926, 0.0325, 0.9097], ["Ti", 0.3698, 0.9717, 0.7515], ["Mg", 0.9247, 0.9131, 0.8594], ["Mg", 0.8665, 0.1138, 0.5341], ["O", 0.968, 0.0067, 0.4985], ["Mg", 0.1314, 0.0719, 0.8203], ["O", 0.9115, 0.9851, 0.7496], ["N", 0.2532, 0.6721, 0.8526], ["Ti", 0.1137, 0.5853, 0.5357], ["O", 0.1808, 0.4435, 0.6309], ["O", 0.2814, 0.0161, 0.5476], ["Ti", 0.5507, 0.532, 0.6764], ["Mg", 0.0707, 0.6911, 0.6815], ["O", 0.0185, 0.6111, 0.888], ["O", 0.5718, 0.0284, 0.8831], ["O", 0.3147, 0.3117, 0.4804], ["Mg", 0.3365, 0.607, 0.599], ["Mg", 0.1052, 0.9841, 0.924], ["O", 0.5733, 0.9282, 0.6334], ["Ti", 0.3603, 0.3828, 0.5317], ["Ti", 0.3397, 0.1212, 0.5869], ["O", 0.5167, 0.7705, 0.937], ["O", 0.1382, 0.1301, 0.4678], ["O", 0.366, 0.8805, 0.8663], ["Ti", 0.2616, 0.8118, 0.8165], ["Ti", 0.5126, 0.0728, 0.6531], ["O", 0.6061, 0.379, 0.8783], ["O", 0.6407, 0.1826, 0.6509], ["O", 0.993, 0.3379, 0.8614], ["O", 0.9872, 0.2795, 0.9403], ["O", 0.7361, 0.6043, 0.8825], ["Mg", 0.343, 0.8522, 0.5421], ["O", 0.8591, 0.3425, 0.6795], ["Ti", 0.7224, 0.0311, 0.9045], ["Ti", 0.594, 0.5562, 0.861], ["O", 0.6364, 0.4193, 0.6449], ["O", 0.4625, 0.5933, 0.7343], ["Ti", 0.2407, 0.4901, 0.6784], ["Mg", 0.5232, 0.9083, 0.8361], ["O", 0.6014, 0.4079, 0.7205], ["Mg", 0.1147, 0.0469, 0.5326], ["Mg", 0.5879, 0.5132, 0.5412], ["Mg", 0.8284, 0.0385, 0.6967], ["O", 0.9511, 0.7208, 0.6359], ["O", 0.372, 0.7868, 0.6082], ["O", 0.5243, 0.0373, 0.7097], ["O", 0.6608, 0.6384, 0.9761], ["Mg", 0.5374, 0.2981, 0.6142], ["O", 0.1257, 0.1238, 0.8823], ["O", 0.3707, 0.3952, 0.9711], ["O", 0.6203, 0.6293, 0.4585], ["O", 0.5615, 0.2757, 0.7902], ["O", 0.6742, 0.7921, 0.7541], ["O", 0.1838, 0.7257, 0.764], ["O", 0.5222, 0.8717, 0.549], ["Mg", 0.1197, 0.3239, 0.5895], ["O", 0.7488, 0.1685, 0.7286], ["O", 0.2235, 0.2187, 0.8076], ["N", 0.2592, 0.3451, 0.7134], ["O", 0.9007, 0.4046, 0.4629], ["O", 0.8251, 0.2854, 0.8015], ["O", 0.7956, 0.4445, 0.9603], ["N", 0.5001, 0.1237, 0.5798], ["N", 0.9412, 0.737, 0.7284], ["O", 0.2213, 0.4146, 0.8832], ["Mg", 0.7557, 0.9454, 0.6184], ["Mg", 0.4058, 0.0349, 0.9046], ["O", 0.2354, 0.7459, 0.5079], ["Mg", 0.5959, 0.8493, 0.6976], ["O", 0.6987, 0.0391, 0.9621], ["O", 0.3854, 0.8811, 0.4684], ["O", 0.206, 0.9515, 0.7835], ["Mg", 0.8113, 0.7267, 0.6733], ["O", 0.0871, 0.5215, 0.7054], ["O", 0.8852, 0.0592, 0.6388], ["O", 0.7271, 0.7795, 0.5884], ["Ti", 0.3379, 0.7088, 0.7343], ["Ti", 0.2655, 0.1999, 0.6812], ["Ti", 0.3912, 0.7212, 0.894], ["O", 0.1524, 0.5127, 0.9595], ["O", 0.1029, 0.8634, 0.8674], ["O", 0.1403, 0.8695, 0.6772], ["O", 0.0954, 0.5703, 0.4759], ["O", 0.7772, 0.1948, 0.8888], ["O", 0.5615, 0.2932, 0.9515], ["N", 0.973, 0.6996, 0.5442], ["Ti", 0.5854, 0.0247, 0.5436], ["Ti", 0.2102, 0.3433, 0.7722], ["O", 0.7378, 0.0276, 0.5611], ["O", 0.7937, 0.2574, 0.5079], ["O", 0.2757, 0.7199, 0.9317], ["Mg", 0.7222, 0.3263, 0.9267], ["Mg", 0.5574, 0.6934, 0.7829], ["Ti", 0.8454, 0.123, 0.7849], ["Ti", 0.9646, 0.1804, 0.8911], ["Ti", 0.5182, 0.4178, 0.7725], ["Mg", 0.0289, 0.3486, 0.6956], ["O", 0.2738, 0.2639, 0.565], ["O", 0.6057, 0.5271, 0.8028], ["O", 0.5159, 0.6359, 0.5759], ["O", 0.3915, 0.227, 0.8922], ["Mg", 0.5937, 0.1195, 0.7611], ["O", 0.7633, 0.881, 0.8891], ["Ti", 0.2831, 0.5108, 0.844], ["Ti", 0.8079, 0.7007, 0.5434], ["Ti", 0.0301, 0.0839, 0.6191], ["O", 0.3349, 0.0139, 0.6379]]}, "structure_after_r2scan": {"lattice_angstrom": [[11.229, 0.0, 0.0], [0.0, 11.229, 0.0], [0.0, 0.0, 31.387]], "sites_fractional": [["Ge", 0.017, 0.0245, 0.4476], ["Ge", 0.2317, 0.2299, 0.4428], ["Ge", 0.0023, 0.4954, 0.4379], ["Ge", 0.2634, 0.7672, 0.4526], ["Ge", 0.4848, 0.9804, 0.4447], ["Ge", 0.7854, 0.2819, 0.4524], ["Ge", 0.5123, 0.5142, 0.4442], ["Ge", 0.723, 0.7291, 0.4461], ["Ge", 0.3731, 0.119, 0.4009], ["Ge", 0.3655, 0.6245, 0.4041], ["Ge", 0.8728, 0.1295, 0.404], ["Ge", 0.8711, 0.6288, 0.4009], ["Si", 0.1283, 0.37, 0.3979], ["Si", 0.1274, 0.8784, 0.4059], ["Si", 0.6328, 0.3768, 0.4051], ["Si", 0.6249, 0.8739, 0.4018], ["Si", 0.2471, 0.9959, 0.3579], ["Si", 0.2495, 0.499, 0.3575], ["Si", 0.7485, 0.9999, 0.3592], ["Si", 0.7497, 0.4981, 0.358], ["Ge", 0.9984, 0.2494, 0.3564], ["Ge", 0.0033, 0.7557, 0.3591], ["Ge", 0.5051, 0.2515, 0.3598], ["Ge", 0.4977, 0.7488, 0.3583], ["Ge", 0.1264, 0.1236, 0.313], ["Ge", 0.3736, 0.3764, 0.313], ["Ge", 0.1264, 0.6236, 0.313], ["Ge", 0.3736, 0.8764, 0.313], ["Ge", 0.6264, 0.1236, 0.313], ["Ge", 0.8736, 0.3764, 0.313], ["Ge", 0.6264, 0.6236, 0.313], ["Ge", 0.8736, 0.8764, 0.313], ["Ge", 0.0014, 0.9986, 0.2673], ["Ge", 0.2486, 0.2514, 0.2673], ["Ge", 0.0014, 0.4986, 0.2673], ["Ge", 0.2486, 0.7514, 0.2673], ["Ge", 0.5014, 0.9986, 0.2673], ["Ge", 0.7486, 0.2514, 0.2673], ["Ge", 0.5014, 0.4986, 0.2673], ["Ge", 0.7486, 0.7514, 0.2673], ["Ge", 0.3736, 0.1236, 0.2226], ["Ge", 0.3736, 0.6236, 0.2226], ["Ge", 0.8736, 0.1236, 0.2226], ["Ge", 0.8736, 0.6236, 0.2226], ["Si", 0.1264, 0.3764, 0.2226], ["Si", 0.1264, 0.8764, 0.2226], ["Si", 0.6264, 0.3764, 0.2226], ["Si", 0.6264, 0.8764, 0.2226], ["Si", 0.2486, 0.9986, 0.1789], ["Si", 0.2486, 0.4986, 0.1789], ["Si", 0.7486, 0.9986, 0.1789], ["Si", 0.7486, 0.4986, 0.1789], ["Ge", 0.0014, 0.2514, 0.1789], ["Ge", 0.0014, 0.7514, 0.1789], ["Ge", 0.5014, 0.2514, 0.1789], ["Ge", 0.5014, 0.7514, 0.1789], ["Ge", 0.1264, 0.1236, 0.1342], ["Ge", 0.3736, 0.3764, 0.1342], ["Ge", 0.1264, 0.6236, 0.1342], ["Ge", 0.3736, 0.8764, 0.1342], ["Ge", 0.6264, 0.1236, 0.1342], ["Ge", 0.8736, 0.3764, 0.1342], ["Ge", 0.6264, 0.6236, 0.1342], ["Ge", 0.8736, 0.8764, 0.1342], ["Ge", 0.9994, 0.0045, 0.0884], ["Ge", 0.2518, 0.247, 0.0889], ["Ge", 0.0052, 0.4949, 0.0863], ["Ge", 0.2499, 0.7494, 0.0867], ["Ge", 0.5009, 0.9984, 0.0872], ["Ge", 0.7453, 0.2543, 0.0881], ["Ge", 0.4906, 0.5098, 0.089], ["Ge", 0.7535, 0.7455, 0.0878], ["Ge", 0.3758, 0.126, 0.0407], ["Ge", 0.3627, 0.6186, 0.036], ["Ge", 0.8678, 0.128, 0.0423], ["Ge", 0.883, 0.6226, 0.0401], ["Si", 0.1287, 0.3626, 0.0429], ["Si", 0.1372, 0.8892, 0.0458], ["Si", 0.6273, 0.3969, 0.0485], ["Si", 0.6237, 0.868, 0.0446], ["Si", 0.2342, 0.0223, 0.9975], ["Si", 0.2481, 0.469, 0.9947], ["Si", 0.7634, 0.9745, 0.0055], ["Si", 0.7365, 0.5167, 0.9997], ["Ge", 0.0235, 0.2171, 0.9968], ["Ge", 0.9912, 0.7881, 0.003], ["Ge", 0.4833, 0.2939, 0.0059], ["Ge", 0.5258, 0.7239, 0.9958], ["O", 0.3944, 0.2065, 0.6504], ["O", 0.2489, 0.6492, 0.6869], ["O", 0.2686, 0.5018, 0.5498], ["O", 0.1667, 0.6732, 0.5902], ["Mg", 0.2307, 0.2344, 0.8715], ["Ti", 0.9568, 0.3672, 0.8089], ["O", 0.7569, 0.5346, 0.5408], ["O", 0.7564, 0.8764, 0.6827], ["O", 0.3539, 0.4189, 0.7984], ["O", 0.8797, 0.7775, 0.8191], ["O", 0.4603, 0.0159, 0.7943], ["N", 0.3914, 0.7864, 0.7889], ["Mg", 0.0395, 0.589, 0.7664], ["O", 0.2895, 0.9731, 0.9532], ["O", 0.8605, 0.8759, 0.9917], ["O", 0.7698, 0.7746, 0.497], ["O", 0.0051, 0.1642, 0.5692], ["N", 0.3879, 0.8333, 0.7092], ["Ti", 0.8336, 0.8096, 0.764], ["O", 0.5555, 0.049, 0.4887], ["O", 0.9082, 0.5171, 0.803], ["Mg", 0.876, 0.623, 0.8516], ["O", 0.0303, 0.4406, 0.5533], ["O", 0.0493, 0.7981, 0.9504], ["Mg", 0.671, 0.2394, 0.8402], ["O", 0.136, 0.4587, 0.8057], ["Mg", 0.076, 0.8691, 0.7412], ["O", 0.4738, 0.4631, 0.4948], ["N", 0.4291, 0.5193, 0.8887], ["O", 0.7042, 0.0665, 0.8116], ["Mg", 0.0532, 0.4313, 0.9152], ["Ti", 0.2906, 0.8458, 0.6609], ["O", 0.0578, 0.9349, 0.5909], ["O", 0.5472, 0.7149, 0.8545], ["Ti", 0.4463, 0.3534, 0.9135], ["O", 0.4, 0.5002, 0.654], ["Ti", 0.0358, 0.7651, 0.595], ["Ti", 0.7053, 0.2914, 0.6893], ["N", 0.1099, 0.1804, 0.654], ["O", 0.0336, 0.2923, 0.7614], ["N", 0.1105, 0.0913, 0.9821], ["O", 0.6179, 0.6628, 0.669], ["Ti", 0.5451, 0.7637, 0.5997], ["O", 0.9481, 0.0704, 0.8297], ["Mg", 0.8731, 0.4075, 0.5279], ["O", 0.4897, 0.3717, 0.5662], ["Ti", 0.1203, 0.7098, 0.9046], ["Mg", 0.66, 0.7441, 0.9061], ["O", 0.2698, 0.0703, 0.7256], ["O", 0.9233, 0.0218, 0.9132], ["Ti", 0.3628, 0.9588, 0.7543], ["Mg", 0.9209, 0.9023, 0.8615], ["Mg", 0.8573, 0.1048, 0.5341], ["O", 0.9633, 0.0, 0.4995], ["Mg", 0.1222, 0.0635, 0.8213], ["O", 0.9043, 0.9722, 0.7529], ["N", 0.2458, 0.6573, 0.8564], ["Ti", 0.1083, 0.5769, 0.5374], ["O", 0.1682, 0.4273, 0.6349], ["O", 0.2717, 0.0047, 0.55], ["Ti", 0.5449, 0.5177, 0.6785], ["Mg", 0.0665, 0.675, 0.6845], ["O", 0.011, 0.5965, 0.8917], ["O", 0.5627, 0.0091, 0.8871], ["O", 0.3001, 0.3022, 0.4845], ["Mg", 0.3351, 0.595, 0.6007], ["Mg", 0.1006, 0.9714, 0.9274], ["O", 0.5677, 0.9158, 0.6369], ["Ti", 0.3558, 0.3733, 0.5336], ["Ti", 0.3328, 0.1088, 0.5891], ["O", 0.5091, 0.7604, 0.94], ["O", 0.1331, 0.1243, 0.4691], ["O", 0.3551, 0.8676, 0.8701], ["Ti", 0.252, 0.7973, 0.8193], ["Ti", 0.5051, 0.0597, 0.6563], ["O", 0.6008, 0.3662, 0.881], ["O", 0.6315, 0.1699, 0.6544], ["O", 0.9891, 0.3249, 0.864], ["O", 0.9833, 0.2689, 0.9427], ["O", 0.7278, 0.5916, 0.8852], ["Mg", 0.3422, 0.8521, 0.5337], ["O", 0.8521, 0.3297, 0.6827], ["Ti", 0.7151, 0.0222, 0.9062], ["Ti", 0.5886, 0.5346, 0.8643], ["O", 0.6299, 0.4052, 0.6473], ["O", 0.457, 0.5806, 0.7383], ["Ti", 0.2348, 0.473, 0.6812], ["Mg", 0.5072, 0.8961, 0.838], ["O", 0.5955, 0.3963, 0.7228], ["Mg", 0.1072, 0.0417, 0.5341], ["Mg", 0.5833, 0.5033, 0.5419], ["Mg", 0.8213, 0.026, 0.6995], ["O", 0.9502, 0.7061, 0.6388], ["O", 0.3768, 0.7656, 0.6181], ["O", 0.5147, 0.0258, 0.7133], ["O", 0.6466, 0.621, 0.9817], ["Mg", 0.5279, 0.2851, 0.6163], ["O", 0.1209, 0.1098, 0.8844], ["O", 0.3647, 0.3867, 0.975], ["O", 0.6129, 0.626, 0.4633], ["O", 0.5532, 0.2673, 0.7931], ["O", 0.6681, 0.7816, 0.7579], ["O", 0.1788, 0.7088, 0.769], ["O", 0.5122, 0.862, 0.5522], ["Mg", 0.1141, 0.3163, 0.5897], ["O", 0.7416, 0.1558, 0.7321], ["O", 0.2202, 0.2057, 0.8101], ["N", 0.2541, 0.328, 0.7161], ["O", 0.8951, 0.3999, 0.4644], ["O", 0.8193, 0.2737, 0.8049], ["O", 0.7891, 0.4329, 0.9637], ["N", 0.4931, 0.1117, 0.5824], ["N", 0.9359, 0.7229, 0.7316], ["O", 0.219, 0.3984, 0.8868], ["Mg", 0.7475, 0.9344, 0.6207], ["Mg", 0.3978, 0.0201, 0.9083], ["O", 0.2318, 0.7377, 0.5064], ["Mg", 0.5912, 0.835, 0.7001], ["O", 0.6961, 0.0314, 0.9641], ["O", 0.3805, 0.8766, 0.4687], ["O", 0.1951, 0.9365, 0.7873], ["Mg", 0.8081, 0.7147, 0.6749], ["O", 0.0825, 0.5046, 0.7101], ["O", 0.8728, 0.0527, 0.6415], ["O", 0.7218, 0.7682, 0.5916], ["Ti", 0.332, 0.6935, 0.738], ["Ti", 0.2573, 0.1817, 0.6838], ["Ti", 0.3822, 0.7086, 0.8969], ["O", 0.15, 0.5065, 0.961], ["O", 0.0946, 0.8468, 0.872], ["O", 0.1359, 0.8506, 0.6807], ["O", 0.0851, 0.5614, 0.4789], ["O", 0.7702, 0.1839, 0.8916], ["O", 0.5554, 0.2862, 0.9547], ["N", 0.968, 0.6912, 0.5479], ["Ti", 0.5789, 0.0137, 0.5455], ["Ti", 0.2022, 0.3291, 0.7745], ["O", 0.7311, 0.018, 0.5633], ["O", 0.7873, 0.2501, 0.5083], ["O", 0.2706, 0.7098, 0.9356], ["Mg", 0.7155, 0.3156, 0.9295], ["Mg", 0.5525, 0.6827, 0.7871], ["Ti", 0.8363, 0.1126, 0.7872], ["Ti", 0.9601, 0.1673, 0.8937], ["Ti", 0.5088, 0.4082, 0.7742], ["Mg", 0.0224, 0.3343, 0.6977], ["O", 0.2704, 0.2535, 0.5691], ["O", 0.5962, 0.5151, 0.8058], ["O", 0.5105, 0.6238, 0.5776], ["O", 0.3859, 0.2121, 0.897], ["Mg", 0.5845, 0.1094, 0.7641], ["O", 0.7618, 0.8747, 0.8903], ["Ti", 0.2737, 0.496, 0.8465], ["Ti", 0.8019, 0.691, 0.5459], ["Ti", 0.0164, 0.077, 0.6203], ["O", 0.3297, 0.0012, 0.6412]]}, "definitions": "The barrier for holes is the channel's valence edge less the insulator's, and that for electrons is the insulator's conduction edge less the channel's. By our own rule, the glass's valence edge passes over one filled level for every 20 anions, which in oxides usually puts it 0.2 to 0.7 eV under the highest, and with nitrogen can put it further. Its conduction edge passes over up to as many empty levels that are spread over fewer than ten atoms.", "run_times": ["r²SCAN and HSE06 on the channel's crystal in our DFT code (8 atoms): 227 s on 16 vCPUs (AMD EPYC).", "melt, quench and vibrations of the glass with PET-MAD, 6 runs (112 atoms): 2,342 to 2,683 s each on 4 vCPUs (AMD EPYC).", "r²SCAN relaxation of the glass in our DFT code, 6 runs (112 atoms): 168 to 383 s each on 16 vCPUs (AMD EPYC, Intel Xeon).", "levels of the glass in our DFT code, once with HSE06 and twice with dielectric-dependent PBE0, 6 runs (112 atoms): 329 to 801 s each on 16 vCPUs (AMD EPYC, Intel Xeon).", "melt and quench of the insulator on the channel with PET-MAD, 10 runs (244 atoms): 543 to 1,550 s each on 16 vCPUs (AMD EPYC, Intel Xeon).", "r²SCAN relaxation of the stack in our DFT code, 10 runs (244 atoms): 250 to 735 s each on 16 vCPUs (AMD EPYC, Intel Xeon)."]}